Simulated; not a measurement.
{"material": "amorphous B₄₄Al₃₃Ge₂₃ oxide", "family": "silicate glasses and oxynitrides", "design": {"base": "B", "second": "Al", "second_percent": 33, "third": "Ge", "third_percent": 23, "fourth": null, "fourth_percent": 0, "nitrogen": 0}, "nominal_atomic_percent": {"Al": 12.62, "B": 16.83, "Ge": 8.8, "O": 61.76}, "method": "One cell of this glass, which learned potentials quenched from the melt and DFT then relaxed. One cell's values scatter about the glass's. Springs kept the hot anions from pairing. So fast a quench leaves more disorder than a real glass has, and the composition may really crystallise or unmix. VASP then calculated the cells in r²SCAN+rVV10 at one k-point, without spin. A cell counts as relaxed if no force is over 0.15 eV/Å. A learned potential proposes how the ions follow a strain or a field, and directions in which it slides are pinned. That can leave one cell's modulus a fifth too high. The moduli are Voigt's averages, an upper bound. Neighbours are counted within 1.32 times the cation's usual distance to its three nearest anions, and their means are over the cations. The mean bond length averages each kind of bond's median. The formation energy is from the elements' crystals and molecules, whose runs had their own cutoff and k-meshes, with no correction. The electrons' responses are plain r²SCAN's. The spectrum is of independent electrons on a finer mesh, with the empty bands raised by HSE06's shift. Tauc's line is fitted where α is 30,000 to 200,000 per cm, and no gap is given where it ends well below the cells' lowest transitions. The index is at 633 nm, from ε∞ in a finite field, with that spectrum's dispersion.", "check_against_measurements": {"summary": "Against measurements on dense films and bulk glasses of oxides and oxynitrides, this method's mean error, and its root-mean-square error in a change, were: density 1% low and 5% (45 cases); Young's modulus 18% low and 21% (29 cases); index 1% high and 3% (34 cases); dielectric constant κ 3% low and 37% (76 cases); Tauc gap 13% low and 23% (31 cases, and 1 with no value). Over amorphous materials of all sorts, they were 1% high and 2% for 50 bond lengths, and 1% high and 13% for 53 coordination numbers. No formation energy or thermal conductivity was compared.", "properties": {"density": {"bar": "met", "least_change_taken_as_resolved": "12%"}, "Young's modulus": {"bar": "missed, with an error in a change of 21% (23% among films), against a bar of 11% and 64% for predicting no change", "least_change_taken_as_resolved": "26%"}, "refractive index": {"bar": "missed, with an error in a change of 4.1% among films, against a bar of 3.5% and 19% for predicting no change", "least_change_taken_as_resolved": "7%"}, "dielectric constant κ": {"bar": "missed, with an error in a change of 37% (45% among films), against a bar of 15% and 90% for predicting no change", "least_change_taken_as_resolved": "57%"}, "Tauc gap": {"bar": "missed, with an error in a change of 23%, against a bar of 9% and 39% for predicting no change", "least_change_taken_as_resolved": "26%"}, "mean bond length": {"bar": "missed, with an error in a change of 2.7% among films, against a bar of 2% and 22% for predicting no change", "least_change_taken_as_resolved": "4%"}, "mean coordination number": {"bar": "missed, with an error in a change of 13% (15% among films), against a bar of 10% and 69% for predicting no change", "least_change_taken_as_resolved": "17%"}}}, "atoms_in_the_cell": {"Al": 12, "B": 18, "Ge": 9, "O": 63}, "density_g_per_cm3": 2.681, "youngs_modulus_gpa": 48.998, "mean_coordination": 3.692, "mean_bond_length_angstrom": 1.623, "formation_energy_ev_per_atom": -2.461, "bulk_modulus_gpa": 29.698, "shear_modulus_gpa": 19.999, "failures": [], "structure_from_the_learned_potential": {"cubic_cell_side_angstrom": 11.051, "positions_angstrom": {"Al": [[8.627, 0.794, 2.879], [1.646, 7.132, 7.68], [0.173, 4.758, 0.813], [3.829, 0.446, 2.919], [9.797, 4.622, 6.92], [1.959, 10.128, 7.133], [6.828, 4.993, 7.698], [2.044, 2.445, 7.072], [6.902, 2.198, 9.688], [1.749, 2.743, 10.972], [3.98, 3.46, 8.781], [4.56, 2.57, 0.773]], "B": [[4.513, 6.516, 1.923], [7.965, 8.733, 1.767], [8.973, 9.372, 3.96], [4.701, 9.745, 6.485], [1.938, 8.988, 9.818], [7.076, 10.673, 10.053], [6.457, 7.853, 6.854], [6.183, 1.461, 3.651], [9.746, 10.243, 0.799], [0.918, 10.946, 10.799], [8.877, 3.788, 0.517], [8.758, 7.211, 7.068], [8.633, 6.186, 0.222], [3.53, 8.631, 2.762], [8.891, 3.493, 9.177], [10.067, 3.224, 2.777], [6.081, 0.828, 1.043], [1.198, 4.644, 9.037]], "Ge": [[2.652, 3.206, 2.836], [0.708, 4.014, 4.925], [7.451, 3.706, 5.077], [6.74, 8.066, 10.596], [4.69, 6.561, 8.752], [4.432, 1.195, 7.434], [10.871, 8.699, 5.981], [7.245, 5.324, 2.223], [2.028, 7.197, 1.062]], "O": [[6.807, 0.99, 2.417], [1.769, 8.858, 8.443], [8.989, 3.584, 5.812], [7.543, 3.665, 8.729], [6.14, 6.74, 7.672], [9.981, 7.736, 7.239], [9.402, 2.256, 3.324], [1.284, 7.769, 6.104], [9.382, 0.319, 1.401], [3.813, 2.795, 6.953], [2.101, 3.744, 8.358], [0.372, 10.284, 6.46], [7.904, 6.754, 10.263], [0.857, 4.137, 10.28], [2.423, 1.485, 2.969], [7.125, 9.38, 9.531], [5.658, 5.794, 1.721], [2.092, 7.816, 10.464], [10.888, 10.148, 0.025], [0.893, 2.535, 5.846], [7.756, 8.01, 6.562], [2.594, 0.772, 7.645], [8.915, 10.692, 4.138], [4.439, 7.575, 2.782], [3.456, 2.957, 10.482], [8.784, 2.872, 10.426], [8.513, 5.855, 7.337], [6.175, 2.149, 0.249], [6.73, 8.376, 1.242], [9.885, 8.533, 4.568], [7.489, 0.636, 9.283], [7.445, 5.027, 3.896], [6.561, 10.819, 0.279], [2.026, 10.247, 10.328], [8.069, 8.758, 3.107], [1.571, 3.614, 1.458], [5.466, 8.62, 6.413], [3.322, 6.685, 7.805], [7.669, 3.951, 1.212], [2.267, 8.476, 2.205], [5.111, 7.507, 10.136], [5.374, 10.921, 6.896], [8.451, 6.452, 1.561], [0.883, 5.858, 8.631], [6.3, 4.22, 6.263], [0.178, 5.165, 6.095], [9.466, 5.119, 10.958], [3.867, 9.823, 3.23], [3.438, 6.138, 1.142], [7.067, 2.136, 4.429], [0.559, 6.361, 1.239], [10.045, 3.487, 1.378], [10.833, 4.137, 3.436], [4.241, 3.48, 2.189], [3.4, 9.725, 6.277], [8.992, 9.077, 0.895], [4.624, 0.841, 1.332], [5.122, 4.826, 8.845], [0.998, 1.235, 10.862], [2.315, 4.235, 4.204], [4.965, 1.158, 4.039], [9.952, 3.752, 8.442], [5.225, 2.053, 8.789]]}}, "structure_relaxed_by_dft": {"cubic_cell_side_angstrom": 11.053, "positions_angstrom": {"Al": [[8.617, 0.792, 2.879], [1.663, 7.138, 7.667], [0.177, 4.758, 0.806], [3.817, 0.434, 2.927], [9.798, 4.623, 6.919], [1.968, 10.155, 7.138], [6.833, 5.01, 7.72], [2.058, 2.451, 7.078], [6.918, 2.208, 9.7], [1.754, 2.748, 10.975], [3.992, 3.465, 8.791], [4.567, 2.571, 0.781]], "B": [[4.512, 6.496, 1.901], [7.97, 8.714, 1.763], [8.972, 9.371, 3.966], [4.7, 9.748, 6.484], [1.955, 8.988, 9.814], [7.071, 10.678, 10.06], [6.456, 7.852, 6.852], [6.171, 1.462, 3.67], [9.743, 10.237, 0.79], [0.919, 10.953, 10.793], [8.883, 3.778, 0.517], [8.761, 7.216, 7.054], [8.629, 6.177, 0.199], [3.542, 8.621, 2.76], [8.905, 3.499, 9.184], [10.063, 3.224, 2.783], [6.087, 0.825, 1.06], [1.206, 4.652, 9.036]], "Ge": [[2.654, 3.215, 2.842], [0.712, 4.02, 4.932], [7.44, 3.722, 5.087], [6.731, 8.063, 10.597], [4.684, 6.571, 8.765], [4.447, 1.198, 7.45], [10.877, 8.709, 5.991], [7.242, 5.324, 2.217], [2.026, 7.196, 1.056]], "O": [[6.804, 0.996, 2.429], [1.8, 8.865, 8.433], [8.985, 3.593, 5.812], [7.549, 3.682, 8.745], [6.158, 6.762, 7.718], [9.972, 7.761, 7.249], [9.373, 2.265, 3.316], [1.28, 7.76, 6.093], [9.368, 0.302, 1.407], [3.826, 2.795, 6.953], [2.114, 3.743, 8.365], [0.378, 10.292, 6.476], [7.884, 6.741, 10.247], [0.865, 4.144, 10.281], [2.418, 1.488, 2.976], [7.101, 9.384, 9.528], [5.657, 5.771, 1.684], [2.105, 7.814, 10.458], [10.889, 10.152, 0.015], [0.901, 2.535, 5.854], [7.749, 7.988, 6.518], [2.602, 0.78, 7.668], [8.889, 10.693, 4.142], [4.443, 7.553, 2.768], [3.463, 2.959, 10.491], [8.786, 2.86, 10.429], [8.52, 5.858, 7.342], [6.176, 2.152, 0.252], [6.727, 8.366, 1.244], [9.897, 8.538, 4.571], [7.497, 0.64, 9.3], [7.448, 5.034, 3.892], [6.56, 10.816, 0.29], [2.029, 10.251, 10.326], [8.088, 8.737, 3.102], [1.578, 3.624, 1.455], [5.454, 8.616, 6.428], [3.336, 6.682, 7.786], [7.679, 3.948, 1.214], [2.275, 8.48, 2.193], [5.087, 7.525, 10.152], [5.383, 10.915, 6.924], [8.447, 6.447, 1.541], [0.903, 5.867, 8.622], [6.296, 4.254, 6.277], [0.173, 5.174, 6.097], [9.469, 5.113, 10.943], [3.875, 9.813, 3.241], [3.432, 6.123, 1.117], [7.042, 2.153, 4.447], [0.549, 6.364, 1.233], [10.054, 3.498, 1.382], [10.839, 4.132, 3.444], [4.249, 3.482, 2.199], [3.397, 9.749, 6.267], [8.988, 9.068, 0.876], [4.621, 0.846, 1.347], [5.131, 4.835, 8.861], [0.999, 1.241, 10.862], [2.325, 4.248, 4.214], [4.953, 1.138, 4.052], [9.963, 3.753, 8.439], [5.241, 2.065, 8.797]]}}, "run_times": ["melt and quench on the learned potential PET-MAD-S 1.6 (with VASP's single points, to correct its pressure), 6 runs (102 atoms): 5,631 to 7,420 s each on 4 vCPUs (AMD EPYC).", "r²SCAN+rVV10 relaxation in VASP, 6 runs (102 atoms): 604 to 1,532 s each on 16 vCPUs (AMD EPYC, Intel Xeon).", "r²SCAN response to a field in VASP, 4 runs (102 atoms): 1,190 to 1,935 s each on 16 vCPUs (AMD EPYC, Intel Xeon).", "r²SCAN+rVV10 force constants in VASP, 4 runs (102 atoms): 997 to 1,721 s each on 16 vCPUs (AMD EPYC, Intel Xeon).", "r²SCAN+rVV10 elastic constants in VASP, 6 runs (102 atoms): 1,791 to 2,562 s each on 16 vCPUs (AMD EPYC).", "HSE06 levels in VASP, 4 runs (102 atoms): 135 to 311 s each on 16 vCPUs (AMD EPYC).", "r²SCAN optical spectrum in VASP, 4 runs (102 atoms): 526 to 1,022 s each on 16 vCPUs (AMD EPYC)."]}